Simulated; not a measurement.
{"formula": "VAu2", "space_group": "Immm", "property": "surface energy and work function", "of": {"face": "(0 1 1)", "terminations": ["V, with Au at 1.11 Å beneath it as cut", "Au, with Au at 1.08 Å beneath it as cut"]}, "method": {"name": "r²SCAN on a slab", "program": "dft", "known_error": "In our r²SCAN tests on four faces of Fe and Ni, work functions were 0.25 to 1.0 eV too low, and Fe's mean surface energy matched measurement; other magnets' are untested."}, "notes": ["The slab was started in the crystal's magnetic order, and no other was tried at the face.", "The surface stress is rough: in our test on one face of a metal, it went from 0.8 to 1.9 N/m with the mesh and the thickness.", "The moments are sizes, for each element's outermost atoms, however deep those lie. Each is within a sphere whose radius is about 0.4 of its atom's shortest bond, so a change in that bond at the face changes the value by that alone.", "The cut breaks 33.0 V–Au (2.79 to 2.89 Å) and 13.2 Au–Au (2.84 to 2.85 Å) bonds per nm², for the two new faces together.", "The slab's two sides differ, so its energy and stress are their means, and any pair of numbers is in the order of the terminations.", "The slab is bare and stoichiometric. A learned potential (PET-OMat) chose its cut and starting positions, from which r²SCAN relaxed it, with its middle held. A reconstruction may have been missed, and no other thickness was tried.", "The values leave out spin–orbit coupling.", "The remaining notes are on the crystal's structure and ground state.", "A measured crystal that otherwise matches it is reported with a distortion to a lower symmetry, which the calculated one lacks.", "r²SCAN can give a metal moments that are too large, or that the real one lacks, and can choose the wrong order.", "r²SCAN's large moments on V made several metals' volumes over 5% too large in our tests."], "caution": "The crystal's structure or ground state is in some doubt; see the notes after the results.", "values": {"mean_surface_energy_J_per_m2": 1.75, "work_function_eV": [3.92, 4.44], "mean_tensile_surface_stress_averaged_over_directions_N_per_m": 0.7, "outer_atoms_move_out_from_slab_middle_A": [{"V": -0.18}, {"Au": -0.1}], "moment_within_spheres_of_topmost_atoms_μB": [{"V": 2.45}, {"V": 2.22}], "their_moment_within_spheres_in_the_crystal_μB": [{"V": 2.21}, {"V": 2.21}]}, "structure": {"cell": {"a": 3.265, "b": 3.576, "c": 8.574}, "sites": [["V", "2a", 0, 0, 0], ["Au", "4i", 0, 0, 0.3368]], "relaxed_in": "r²SCAN", "starting_structure": "a measured one from the Crystallography Open Database", "slab": {"atoms": 24, "thickness_A": 13.2, "surface_cell": {"a": 4.93, "b": 6.53, "gamma": 109.5}}}, "ground_state": {"method": "r²SCAN", "program": "dft", "energy_above_hull_meV_per_atom": 0, "magnetic_order": "antiferromagnetic"}, "notes_on_the_results": {"notes": ["Another cut of this face gives 1.76 J/m².", "The remaining notes are on the crystal's structure and ground state.", "The crystal's relaxation began in space group Cmcm with 6 atoms in the primitive cell, and ended within 0.03 Å of the higher symmetry of space group Immm.", "Learned potentials relaxed some other structures of this formula and put them higher, and DFT didn't calculate them, so one may still be lower."]}, "run_times": {"this_property": ["The learned potential PET-OMat, first guess at the structure, which DFT may not use (12 atoms): 9 s on 4 vCPUs (AMD EPYC).", "The learned potential PET-OMat, screening and relaxations of candidate slabs, 3 runs (at most 96 atoms): from 35 s (1 face) to 2.1 min (12 faces) on 16 vCPUs, summing to 3.9 min.", "r²SCAN relaxation in a fixed cell, 4 runs (spin-polarised, cell with vacuum): from 13 min (24 atoms, 48 k-points, 4 steps) to 33 min (24 atoms, 48 k-points, 6 steps) on 16 vCPUs, summing to 84 min.", "r²SCAN single point, 7 runs (spin-polarised): from 2.2 min (12 atoms, 1,152 k-points) to 20 min (36 atoms, 77 k-points, cell with vacuum) on 16 vCPUs, summing to 63 min.", "Together these used 40 vCPU-hours.", "These runs were for 4 cuts of its faces together."]}}